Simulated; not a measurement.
{"formula": "Cu2P2O7", "space_group": "C2/m", "property": "magnetic ordering temperature, exchange couplings and magnons", "method": {"name": "r²SCAN+U (U = 3 eV on Cu) fit to collinear orders' energies, with a classical Monte Carlo", "program": "The DFT code and UppASD 6.0.2", "known_error": "Our tests had too few crystals with such spins to give its error."}, "notes": ["These values belong to the calculated collinear order, which may well not be the real one, and another order would have others.", "The couplings are from the energies of collinear orders, with the relaxed crystal held. 20 runs were made, in cells of up to 22 atoms. The k-meshes have 40 to 80 points.", "Without a U, this fit gave KCuF₃ five times its measured temperature, so with spins on Cu its temperatures may be far too high.", "The model leaves out anisotropy, which can hold a collinear order against a small gain.", "The Curie–Weiss temperature is much rougher than an ordering temperature, and can have the wrong sign where couplings compete.", "A coupling's neighbours are the number of such pairs that an atom of its first site has, on average.", "With the same couplings, quantum spins S would have mean-field and Curie–Weiss temperatures (S + 1)/S times as large as these classical ones.", "With a U the couplings and magnons may still be too strong. Classical spins order too low, which can hide that in the temperature.", "The remaining notes are on the crystal's structure and ground state.", "In our tests on ten oxides and oxychlorides of divalent Cu, the gap in r²SCAN with a U missed measured ones by 0.4 eV on average, and was from 1.0 too narrow to 0.4 too wide.", "r²SCAN+U can choose the wrong magnetic order, or give one to a crystal that really has none."], "caution": "Some of these results are doubtful; see the notes after them.", "values": {"neel_temperature_K": null, "mean_field_temperature_K": null, "curie_weiss_temperature_K": -47, "model_keeps_the_order": false, "magnon_bandwidth_meV": null, "mean_spins_with_what_they_induce_μB": {"Cu": 1.0}, "chief_couplings": [{"pair": "Cu–Cu", "distance_Å": 3.06, "neighbours": 1, "spins": "opposed", "J_meV": -3.03}, {"pair": "Cu–Cu", "distance_Å": 4.82, "neighbours": 2, "spins": "parallel", "J_meV": 0.18}, {"pair": "Cu–Cu", "distance_Å": 5.07, "neighbours": 1, "spins": "opposed", "J_meV": -3.71}, {"pair": "Cu–Cu", "distance_Å": 6.22, "neighbours": 4, "spins": "opposed", "J_meV": -1.44}, {"pair": "Cu–Cu", "distance_Å": 6.89, "neighbours": 2, "spins": "parallel", "J_meV": -0.05}]}, "measured": ["Measured on Cu2P2O7 (C2/c): Curie-Weiss temperature -61 K (from the magnetic susceptibility, on a powder)."], "structure": {"cell": {"a": 6.893, "b": 8.129, "c": 4.571, "beta": 109.56}, "sites": [["Cu", "4g", 0, 0.3119, 0], ["P", "4i", 0.2008, 0, 0.4081], ["O", "2c", 0, 0, 0.5], ["O", "4i", 0.3794, 0, 0.7209], ["O", "8j", 0.204, 0.1549, 0.2269]], "relaxed_in": "r²SCAN+U (U = 3 eV on Cu)", "starting_structure": "a calculated one from the Materials Project"}, "ground_state": {"method": "r²SCAN+U", "program": "dft", "energy_above_hull_meV_per_atom": 0, "magnetic_order": "antiferromagnetic"}, "notes_on_the_results": {"notes": ["They are fitted to E = −Σ J e·e over pairs of unit vectors, so a positive J favours parallel spins. There are 11 couplings, out to 6.9 Å, which take in those of longer bonds. Of the couplings, 6 are too small to tell from none, and taken as none. The fit has no separate term for one bond within that reach, at 6.66 Å, so its coupling is either missing or taken in by others. The fit misses the energies by 0.04 meV per spin, where those energies span 13 meV per spin.", "All of one atom's couplings add up to: Cu +12.8 meV. In such a sum each counts as positive where it favours this order. In the model, parallel spins lie 13 meV per spin above this order, with the structure held.", "Cooled in UppASD, the model ends in a spiral or canted state, 0.09 meV per spin below this order. That gain is 1.4% of the cooled state's energy. In that state the Cu–Cu pairs at 6.89 Å that are parallel in this order have a mean cosine of −1.00.", "In a classical Monte Carlo (UppASD) the cooled state orders at 29 K, against 50 K in mean field. Since that state isn't the collinear order that was calculated, neither of its temperatures is given as a value.", "The remaining notes are on the crystal's structure and ground state.", "The crystal's relaxation began in space group C2 with 11 atoms in the primitive cell, and ended within 0.03 Å of the higher symmetry of space group C2/m."]}, "run_times": {"this_property": ["r²SCAN+U single point, 13 runs (spin-polarised): from 14 s (11 atoms, 80 k-points) to 37 s (22 atoms, 45 k-points) on 4 vCPUs (AMD EPYC), summing to 5.7 min.", "r²SCAN+U single point, 7 runs (22 atoms, spin-polarised): from 10 s (40 k-points) to 18 s (48 k-points) on 16 vCPUs (AMD EPYC), summing to 95 s.", "UppASD, classical Heisenberg Monte Carlo temperature scan with the model's ground state (4 spins and 20 couplings per cell, supercells of some thousands of spins): 40 s on 16 vCPUs (AMD EPYC).", "Together these used 59 vCPU-minutes."]}}